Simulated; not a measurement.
{"material": "amorphous Ta₀.₆Si₀.₄O₁.₆₇N₀.₄₂ on GaN", "family": "amorphous insulators on GaN and silicon carbide", "design": {"channel": "GaN", "host": "Ta", "guest": "Si", "share": 0.4, "nitrogen": 0.2}, "what": "one cell of amorphous Ta₀.₆Si₀.₄O₁.₆₇N₀.₄₂", "formula": "Ta21N15O58Si14", "method": "Quenched from the melt with the learned potential PET-MAD, which also gave the vibrations, and relaxed with its cell in r²SCAN (our DFT code). The gap with vibrations is from one snapshot, so its difference from the gap at rest is noisy. A gap is at Γ. It passes over one filled level for every 20 anions, and up to as many empty ones that are spread over fewer than ten atoms. The optical permittivity is from r²SCAN in VASP.", "check_against_measurements": {"summary": "Barriers for holes were compared with 18 photoemission values from three groups, mostly of simple oxides on GaN. A change of insulator within one group's values was 0.63 eV off, against 1.03 eV for predicting no change, but among the metal oxides alone it was hardly better than predicting no change. Barriers for electrons failed the same check (1.6 eV off, no better than no change), and oxynitrides, the interface's own dipole and the other properties are unchecked.", "properties": {"barrier for holes": {"bar": "missed, with an error in a change of 0.63 eV, where 0.5 was allowed and predicting no change gives 1.03", "least_change_taken_as_resolved": "0.65 eV"}}, "failed": {"barrier for electrons": "an error in a change of 1.63 eV, against a bar of 0.50 and 1.60 for predicting no change"}}, "caveats": ["The hybrid's gaps of these glasses can miss those of real films by about 2 eV either way. Silica's is 9.9 eV against a measured 8.9 (Afanas'ev and Stesmans, 2000), and MgO's barriers on GaN are 2.3 eV for holes and 0.1 for electrons, against a measured 1.2 and 2.8 (Supardan and colleagues, 2019)."], "caution": "Some of these results are doubtful; see the notes after them.", "quench_ps": 13.8, "partly_crystallised": false, "density_g_cm3": 5.564, "optical_permittivity_zz": 3.714, "gap_ev": {"r2scan": 3.233, "hse06": 4.101, "dielectric_dependent_pbe0": 5.015, "dielectric_dependent_pbe0_with_vibrations": 4.916}, "cations": {"Si": {"anions_around": 4.0, "median_bond_angstrom": 1.632}, "Ta": {"anions_around": 5.333, "median_bond_angstrom": 1.966}}, "largest_force_left_ev_angstrom": 0.051, "structure_from_learned_potential": {"lattice_angstrom": [[11.68, 0.0, 0.0], [0.0, 11.68, 0.0], [0.0, 0.0, 11.68]], "sites_fractional": [["Ta", 0.721, 0.916, 0.1544], ["Si", 0.8689, 0.0497, 0.3766], ["Ta", 0.3046, 0.0759, 0.6529], ["N", 0.4168, 0.8447, 0.9133], ["Si", 0.844, 0.0519, 0.7557], ["O", 0.0161, 0.771, 0.3686], ["Si", 0.6039, 0.5012, 0.844], ["O", 0.4134, 0.031, 0.3419], ["N", 0.2395, 0.1933, 0.2382], ["O", 0.4988, 0.4156, 0.5321], ["O", 0.1889, 0.1187, 0.003], ["Ta", 0.478, 0.7477, 0.7915], ["O", 0.6473, 0.2563, 0.5957], ["O", 0.2602, 0.4298, 0.2786], ["O", 0.8343, 0.1063, 0.8832], ["O", 0.9068, 0.7167, 0.9221], ["O", 0.2295, 0.1642, 0.7912], ["O", 0.9976, 0.9995, 0.9812], ["Si", 0.276, 0.8555, 0.4548], ["Ta", 0.2895, 0.0333, 0.2459], ["Si", 0.5824, 0.3225, 0.1723], ["Si", 0.7746, 0.2844, 0.3507], ["O", 0.173, 0.1628, 0.5934], ["N", 0.8982, 0.9151, 0.7334], ["Ta", 0.9809, 0.3637, 0.9866], ["N", 0.4856, 0.5853, 0.8286], ["N", 0.4132, 0.0875, 0.9453], ["Si", 0.3306, 0.3051, 0.2726], ["Ta", 0.0756, 0.2237, 0.7179], ["O", 0.1947, 0.8896, 0.9835], ["O", 0.4052, 0.8175, 0.418], ["O", 0.0803, 0.5498, 0.4553], ["N", 0.295, 0.5014, 0.0378], ["O", 0.278, 0.3963, 0.5458], ["O", 0.2621, 0.6492, 0.8744], ["O", 0.23, 0.9559, 0.7567], ["O", 0.3486, 0.766, 0.7074], ["Ta", 0.1277, 0.5814, 0.808], ["O", 0.3693, 0.9644, 0.1235], ["Ta", 0.2467, 0.8265, 0.8431], ["Ta", 0.717, 0.7226, 0.591], ["O", 0.696, 0.547, 0.9352], ["N", 0.415, 0.2046, 0.6131], ["O", 0.5851, 0.9407, 0.049], ["N", 0.853, 0.5455, 0.11], ["Ta", 0.51, 0.2269, 0.9362], ["Ta", 0.5704, 0.1172, 0.6555], ["O", 0.0938, 0.7572, 0.8246], ["O", 0.7687, 0.379, 0.4524], ["O", 0.7807, 0.7779, 0.1131], ["O", 0.7224, 0.054, 0.6931], ["Ta", 0.6543, 0.4114, 0.57], ["O", 0.9454, 0.134, 0.697], ["O", 0.6409, 0.8144, 0.4781], ["O", 0.2133, 0.7398, 0.4971], ["O", 0.6868, 0.5795, 0.5361], ["O", 0.6527, 0.2897, 0.2852], ["O", 0.0667, 0.872, 0.5758], ["N", 0.3508, 0.2968, 0.9249], ["O", 0.0794, 0.6228, 0.1294], ["O", 0.608, 0.9184, 0.2727], ["Ta", 0.0369, 0.2296, 0.2408], ["O", 0.3851, 0.2782, 0.3963], ["O", 0.7785, 0.1519, 0.3929], ["Si", 0.3955, 0.3181, 0.5271], ["Ta", 0.9247, 0.746, 0.7616], ["Ta", 0.1794, 0.4959, 0.1482], ["N", 0.0437, 0.282, 0.8671], ["O", 0.1318, 0.9901, 0.1675], ["O", 0.9932, 0.8259, 0.1417], ["O", 0.2976, 0.9637, 0.5382], ["O", 0.0447, 0.3596, 0.6282], ["O", 0.2343, 0.4593, 0.7808], ["Si", 0.2887, 0.1659, 0.9201], ["Ta", 0.1262, 0.4049, 0.4971], ["Ta", 0.0153, 0.9018, 0.274], ["O", 0.8906, 0.2997, 0.2741], ["O", 0.4539, 0.0175, 0.712], ["N", 0.999, 0.0872, 0.3141], ["O", 0.6399, 0.438, 0.1222], ["O", 0.0864, 0.3089, 0.3811], ["N", 0.0338, 0.6278, 0.6745], ["N", 0.0822, 0.3689, 0.1228], ["O", 0.5911, 0.1915, 0.8083], ["O", 0.205, 0.9151, 0.3452], ["O", 0.6045, 0.7845, 0.7012], ["Ta", 0.0533, 0.7083, 0.5201], ["Si", 0.8955, 0.0908, 0.0059], ["Si", 0.1265, 0.9979, 0.0289], ["Ta", 0.3577, 0.4695, 0.8954], ["N", 0.8797, 0.7672, 0.5624], ["O", 0.445, 0.3285, 0.1933], ["O", 0.6631, 0.4524, 0.728], ["O", 0.031, 0.5123, 0.9161], ["N", 0.8451, 0.9362, 0.287], ["O", 0.8903, 0.0041, 0.5067], ["Si", 0.7493, 0.4751, 0.0432], ["Si", 0.4515, 0.955, 0.0066], ["O", 0.796, 0.041, 0.0859], ["O", 0.5969, 0.2246, 0.0731], ["Si", 0.9323, 0.9035, 0.5885], ["O", 0.8156, 0.3644, 0.9829], ["Ta", 0.9256, 0.6813, 0.0769], ["Ta", 0.5332, 0.9199, 0.4116], ["O", 0.9565, 0.1972, 0.0753], ["O", 0.7862, 0.6699, 0.7398], ["O", 0.5292, 0.3989, 0.9072], ["O", 0.5755, 0.0373, 0.5091]]}, "structure_after_r2scan": {"lattice_angstrom": [[11.483, 0.108, -0.046], [0.108, 11.368, 0.257], [-0.046, 0.257, 12.196]], "sites_fractional": [["Ta", 0.7185, 0.9024, 0.1623], ["Si", 0.8698, 0.0467, 0.3708], ["Ta", 0.2976, 0.0867, 0.6554], ["N", 0.4188, 0.839, 0.915], ["Si", 0.8458, 0.0507, 0.7562], ["O", 0.0248, 0.7617, 0.3724], ["Si", 0.6055, 0.5036, 0.8285], ["O", 0.4189, 0.0352, 0.3348], ["N", 0.2402, 0.1925, 0.2449], ["O", 0.5091, 0.4195, 0.5197], ["O", 0.191, 0.1204, 0.0058], ["Ta", 0.4827, 0.7603, 0.7867], ["O", 0.6556, 0.2529, 0.6039], ["O", 0.2578, 0.4321, 0.2657], ["O", 0.8266, 0.0887, 0.8814], ["O", 0.8962, 0.7341, 0.9243], ["O", 0.2284, 0.1662, 0.797], ["O", 0.9997, 0.9969, 0.9854], ["Si", 0.2743, 0.8652, 0.4687], ["Ta", 0.2919, 0.0269, 0.2446], ["Si", 0.5807, 0.3284, 0.1615], ["Si", 0.7753, 0.2896, 0.3417], ["O", 0.1746, 0.2061, 0.601], ["N", 0.9091, 0.9182, 0.7239], ["Ta", 0.9592, 0.3608, 0.9986], ["N", 0.4843, 0.5915, 0.8169], ["N", 0.4176, 0.0803, 0.9483], ["Si", 0.3332, 0.3062, 0.2735], ["Ta", 0.0695, 0.2363, 0.7413], ["O", 0.2009, 0.8887, 0.9825], ["O", 0.4109, 0.8304, 0.4455], ["O", 0.0809, 0.5383, 0.4829], ["N", 0.2976, 0.4913, 0.0312], ["O", 0.2865, 0.4101, 0.544], ["O", 0.2666, 0.6403, 0.8697], ["O", 0.2173, 0.9589, 0.7559], ["O", 0.345, 0.7775, 0.7149], ["Ta", 0.1272, 0.5737, 0.8107], ["O", 0.3702, 0.9553, 0.126], ["Ta", 0.2441, 0.827, 0.8454], ["Ta", 0.7245, 0.7244, 0.591], ["O", 0.6927, 0.5566, 0.9177], ["N", 0.4168, 0.2095, 0.6095], ["O", 0.5842, 0.921, 0.0574], ["N", 0.8607, 0.524, 0.0811], ["Ta", 0.5172, 0.2219, 0.9347], ["Ta", 0.5694, 0.1156, 0.6597], ["O", 0.0918, 0.7535, 0.8364], ["O", 0.7672, 0.3722, 0.4466], ["O", 0.7753, 0.7538, 0.1296], ["O", 0.7216, 0.0459, 0.6956], ["Ta", 0.6632, 0.4107, 0.5657], ["O", 0.9423, 0.1435, 0.7057], ["O", 0.6523, 0.8171, 0.4751], ["O", 0.2196, 0.7398, 0.5087], ["O", 0.7055, 0.5797, 0.5352], ["O", 0.6583, 0.3113, 0.2703], ["O", 0.0718, 0.8796, 0.5627], ["N", 0.3573, 0.2933, 0.9232], ["O", 0.0765, 0.6201, 0.1169], ["O", 0.6099, 0.9223, 0.2766], ["Ta", 0.0497, 0.2381, 0.2609], ["O", 0.3849, 0.2855, 0.396], ["O", 0.7716, 0.1493, 0.3716], ["Si", 0.4005, 0.3258, 0.52], ["Ta", 0.9259, 0.7484, 0.7666], ["Ta", 0.1787, 0.488, 0.1344], ["N", 0.0292, 0.2902, 0.8754], ["O", 0.135, 0.9804, 0.1664], ["O", 0.9865, 0.8171, 0.1474], ["O", 0.2827, 0.9824, 0.5411], ["O", 0.0361, 0.3764, 0.6511], ["O", 0.2359, 0.4485, 0.7841], ["Si", 0.2912, 0.1628, 0.9215], ["Ta", 0.1285, 0.3837, 0.5224], ["Ta", 0.0156, 0.8925, 0.2721], ["O", 0.8965, 0.3093, 0.2757], ["O", 0.4441, 0.0172, 0.7143], ["N", 0.0033, 0.0837, 0.3127], ["O", 0.6256, 0.4497, 0.1016], ["O", 0.089, 0.3052, 0.3963], ["N", 0.0365, 0.6366, 0.6827], ["N", 0.0762, 0.357, 0.1236], ["O", 0.587, 0.1826, 0.806], ["O", 0.2127, 0.9146, 0.35], ["O", 0.6053, 0.7916, 0.6892], ["Ta", 0.0577, 0.7043, 0.5252], ["Si", 0.8874, 0.0829, 0.0017], ["Si", 0.1302, 0.9949, 0.033], ["Ta", 0.3611, 0.4719, 0.8917], ["N", 0.8863, 0.7708, 0.564], ["O", 0.4444, 0.3253, 0.1931], ["O", 0.6618, 0.4544, 0.7185], ["O", 0.0296, 0.5123, 0.918], ["N", 0.8463, 0.9291, 0.2896], ["O", 0.8849, 0.0121, 0.502], ["Si", 0.7382, 0.4753, 0.0234], ["Si", 0.4499, 0.943, 0.012], ["O", 0.7932, 0.0216, 0.0817], ["O", 0.5974, 0.2253, 0.0729], ["Si", 0.9371, 0.9103, 0.5838], ["O", 0.7924, 0.3566, 0.9686], ["Ta", 0.9199, 0.6786, 0.0697], ["Ta", 0.5395, 0.9283, 0.416], ["O", 0.9323, 0.1974, 0.0625], ["O", 0.788, 0.6713, 0.7392], ["O", 0.5345, 0.397, 0.8948], ["O", 0.5727, 0.0398, 0.5162]]}, "notes_on_the_results": {"known_limit": "Against 12 measured cases on GaN and SiC, ten of this method's conduction edges were within about 0.8 eV, as often high as low. MgO's was about 3 eV too low, and that of an oxide of Al and Ti 1.5 eV too high. So a change in the barrier for electrons between insulators was no better than predicting none. "}, "run_times": ["r²SCAN and HSE06 on the channel's crystal in our DFT code (4 atoms): 11 s on 16 vCPUs (Intel Xeon).", "melt, quench and vibrations of the glass with PET-MAD, 6 runs (108 atoms): 2,332 to 2,418 s each on 4 vCPUs (AMD EPYC).", "r²SCAN relaxation of the glass in our DFT code, 6 runs (108 atoms): 131 to 541 s each on 16 vCPUs (AMD EPYC).", "levels of the glass in our DFT code, once with HSE06 and twice with dielectric-dependent PBE0, 6 runs (108 atoms): 228 to 538 s each on 16 vCPUs (AMD EPYC, Intel Xeon).", "melt and quench of the insulator on the channel with PET-MAD, 10 runs (284 atoms): 704 to 1,969 s each on 16 vCPUs (AMD EPYC, Intel Xeon).", "r²SCAN relaxation of the stack in our DFT code, 10 runs (374 atoms): 364 to 1,286 s each on 16 vCPUs (AMD EPYC, Intel Xeon)."]}